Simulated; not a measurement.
{"formula": "Rb2SrUS4", "space_group": "P2/m", "property": "orbital make-up of the electronic states", "method": {"name": "r²SCAN+rVV10, with Löwdin's projections of the states", "program": "our DFT code", "known_error": "In our tests on 61 crystals, our DFT code and VASP agreed within 0.05 eV on a centre and 1 point on a share nine times in ten, but another choice of orbitals often changes a share by 10 to 60% of itself, and typically moves a centre by 0.1 eV, or by 0.3 for an early metal's d and 0.7 for a metal's p."}, "notes": ["Our DFT code projects the states on free atoms' orbitals, made orthogonal by Löwdin's method, and our own script averages over energy, so counts and shares are approximate.", "A shell's centre is the mean energy of the middle 80% of its filled states, over all its element's atoms, and its marks are the means around their 10% and 90% points. Its count includes its share of the bonds, so a formally empty shell has one too.", "Energies are from the valence-band top, and states are counted down to −12 eV, or −17 for Rb 4p, U 6d and S 3p. A shell may have gaps between its marks, so its centre is a mean and needn't be a level. Weight in a distant band can pull a mark far out, and the centre too.", "In reality the 5f states of U are much changed by spin–orbit coupling and by correlation, which are left out, so their figures are only a rough guide.", "The shares of the highest filled and the lowest empty state are means over any states that are degenerate with them. Those within 0.3 eV can differ, since a flatter band nearby can outweigh that state.", "The rest of the states lies in shells that aren't named, such as most elements' outer s, or in no orbital, as between the atoms. Most metals' empty p shells aren't projected on, so their neighbours' counts and shares take in part of that weight.", "The empty d shell of Sr is projected on for the shares, and not for the counts.", "The d shells of Sr and U are wide enough to take in part of the neighbours' states, so their weight in the filled states can be too high.", "These states are calculated without spin–orbit coupling, which would split Rb 4p.", "The remaining notes are on the crystal's structure and ground state.", "A partly filled 5f shell has several states in r²SCAN, and a calculation can end in one that is up to 0.1 eV per atom above the lowest, with another gap and another ranking of the magnetic orders.", "The ground state's moments on uranium are the spins alone, without the orbital moments that spin–orbit coupling brings. The real moments on uranium, and their order, may be quite different, or they may vanish.", "r²SCAN puts the filled 5f levels of uranium too high and the empty ones too low, so the real gap may be much wider than r²SCAN's.", "r²SCAN+rVV10 can choose the wrong magnetic order, or give one to a crystal that really has none."], "caution": "The crystal's structure or ground state is in some doubt; see the notes after the results.", "values": {"filled_shells": {"Rb 4p": {"electrons_per_atom": 6.0, "centre_eV": -11.52, "lower_mark_eV": -12.3, "upper_mark_eV": -10.9}, "U 6d": {"electrons_per_atom": 2.3, "centre_eV": null, "lower_mark_eV": null, "upper_mark_eV": -2.6}, "U 5f": {"electrons_per_atom": 2.9, "centre_eV": -0.99, "lower_mark_eV": -2.5, "upper_mark_eV": -0.2}, "S 3p": {"electrons_per_atom": 4.9, "centre_eV": -2.64, "lower_mark_eV": -3.7, "upper_mark_eV": -1.9}}, "shares_within_0.3_eV_of_the_valence_band_top_percent": {"U 5f": 84, "S 3p": 11, "U 6d": 3, "the rest": 2}, "shares_within_0.3_eV_of_the_conduction_band_bottom_percent": {"U 5f": 80, "S 3p": 11, "Sr 4d": 4, "the rest": 4}, "shares_of_the_highest_filled_state_percent": {"U 5f": 83, "S 3p": 16, "the rest": 1}, "shares_of_the_lowest_empty_state_percent": {"U 5f": 80, "Sr 4d": 9, "S 3p": 7, "the rest": 3}, "other_spins_edge_below_the_valence_band_top_eV": 1.45, "other_spins_edge_above_the_conduction_band_bottom_eV": 0.9, "top_and_bottom_have_opposite_spins": false}, "structure": {"cell": {"a": 7.315, "b": 4.223, "c": 7.949, "beta": 107.68}, "sites": [["Rb", "1a", 0, 0, 0], ["Rb", "1e", 0.5, 0.5, 0], ["Sr", "1f", 0, 0.5, 0.5], ["U", "1g", 0.5, 0, 0.5], ["S", "2m", 0.262, 0, 0.6983], ["S", "2n", 0.2873, 0.5, 0.3044]], "relaxed_in": "r²SCAN+rVV10", "starting_structure": "a calculated one from the Alexandria database"}, "ground_state": {"method": "r²SCAN+rVV10", "program": "our DFT code", "energy_above_hull_meV_per_atom": 0, "magnetic_order": "ferromagnetic", "kind_of_order_is_decided_in_this_method": false}, "notes_on_the_results": {"notes": ["Part of U 6d lies far down, among the s bands, which pull its lower mark down to −12.6 eV, and can pull its centre too, which comes out at −4.71 eV, so neither is given as a value.", "The highest energy at which Rb 4p holds most of the states is −10.69 eV, and the next band begins 6.40 eV above that.", "The remaining notes are on the crystal's structure and ground state.", "The magnetic order is undecided, since the lowest states are too close to rank with confidence."]}, "run_times": {"this_property": ["Our DFT code, r²SCAN+rVV10 single point with density of states, 4 runs (8 atoms, 832-point k-mesh for the density of states, spin-polarised): from 67 s (140 k-points) to 4.7 min (360 k-points) on 16 vCPUs (Intel Xeon), summing to 12 min.", "Of these, the runs added for the analysis of the shells (methods run: r²SCAN+rVV10) used 94 vCPU-minutes.", "Of these, the runs added for the analysis of the band edges (methods run: r²SCAN+rVV10) used 94 vCPU-minutes.", "A calculation may also rest on runs that weren't added for it."]}}